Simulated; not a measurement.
{"formula": "SnO2", "space_group": "P4_2/mnm", "property": "point defect", "of": {"defect": "interstitial C"}, "method": {"name": "DD-RSH-CAM supercell at one k-point, with the atoms relaxed from where r²SCAN left them after a search in PBEsol, and corrected for its size, with r²SCAN's changes of energy in a larger supercell of 144 atoms", "program": "VASP 6.6.1, with our DFT code for the band gap and the permittivities, and pydefect 0.10.1 for the correction", "known_error": "This sort of defect wasn't checked systematically, but donors' levels deeper than 0.1 eV were 0.4 eV from measured ones on average, and anion vacancies' 0.2 eV; those tests had no larger supercell and no relaxation in the hybrid. This method failed a later check on impurities of many sorts, though it would have passed without the cases in Ge. It missed 6 of 24 measured levels, and we allowed at most a fifth. With each missed one put at a band edge, it was off by 19% of the gap on average, and a guess of mid-gap by 28%. That leaves out 82 more, which it hadn't settled or hadn't been run for. Of the 17 in hosts other than Ge it missed 3, and was off by 14%, against that guess's 25%."}, "notes": ["Charges from +4 to 0 were calculated, in a supercell of 72 atoms whose images lie 9.5 Å apart. There, at one mean-value k-point, away from Γ, VASP relaxed 23 defect structures with PBEsol, and then, with r²SCAN, the best at each charge that the defect held. A relaxation stops, often at its first step in the second functional, once it is predicted to gain under 4 meV more in the first or 8 meV in the second, and that gain is counted. One that runs out of steps may have up to 50 meV left. The size correction (after Kumagai and Oba) uses a static permittivity of 9.6 to 11.9 by axis.", "Only its likeliest places were calculated, so a lower one may have been missed. Only the nearest neighbours are listed, so longer bonds may be left out.", "In our tests on nine oxides of Zn, Cd or main-group metals, DD-RSH-CAM's gap was always wider than the measured one, by 0.7 eV on average. So this gap may be too wide, and levels may lie nearer one edge or both than is given.", "The remaining notes are on the crystal's structure and ground state.", "The gap of an oxide of Zn, Cd, In or tetravalent Sn in r²SCAN is often half the real one."], "caution": "Some of these results are doubtful; see the notes after them.", "structure": {"cell": {"a": 4.76, "c": 3.201}, "sites": [["Sn", "2a", 0, 0, 0], ["O", "4f", 0.3059, 0.3059, 0]], "relaxed_in": "r²SCAN", "starting_structure": "a measured one from the Crystallography Open Database"}, "values": {"host_band_gap_eV": 4.15, "stable_charges": null, "transition_levels": [{"charges": "+4/+2", "above_valence_band_eV": null, "below_conduction_band_eV": null}, {"charges": "+2/+1", "above_valence_band_eV": null, "below_conduction_band_eV": null}, {"charges": "+1/0", "above_valence_band_eV": null, "below_conduction_band_eV": null}]}, "ground_state": {"method": "r²SCAN", "program": "our DFT code", "energy_above_hull_meV_per_atom": 0, "magnetic_order": "none"}, "notes_on_the_results": {"notes": ["VASP then relaxed the perfect cell and five of the defect's structures in DD-RSH-CAM, on the same lattice. The perfect cell's atoms hardly moved. The valence-band top is the perfect cell's highest level, moved by r²SCAN's step from its k-point to the true top. The gap of 4.15 eV is DD-RSH-CAM's by our DFT code on r²SCAN's structure, plus the 0.01 eV by which relaxing widened it at the cell's k-point. These values leave out spin–orbit coupling, which hardly changes the ground state's gap. DD-RSH-CAM's share of exact exchange falls from 100% at short range to 24% at long range, which is the inverse of the crystal's electronic permittivity, and is half way between at 0.3 Å.", "With r²SCAN, VASP also relaxed the states that are stable or nearly so in a larger supercell, of 144 atoms whose images lie 13.5 Å apart, and corrected them likewise. That changed their energies by +0.08 eV at +4 and +0.09 eV at +2. DD-RSH-CAM wasn't run in that cell, and its energies at those charges are given the same changes.", "As the Fermi level rises through the gap, the defect's charge seems to go from +4 to +2, then +1, then 0. (+4/+2) isn't settled: at a charge of +3, the search for a trapped electron found only one that has at most a quarter of its orbital on any one atom, and whose depth this method can't give. Such a carrier can still be a small polaron that one atom shares with its neighbours. By r²SCAN or r²SCAN+rVV10, with the self-interaction taken out, most that we examined had over two thirds of their orbital on seven atoms. Whatever that state's energy, the charges +4 and +2 cross 3.36 eV above the valence-band top and 0.79 eV below the conduction-band bottom. The charge of +2 may not be stable at all, since the state at a charge of +3 may lie lower. (+2/+1) is shallow: no deeper state of its electron was found, and a hydrogen-like model with a calculated band mass of 0.22 free-electron masses binds it by roughly 0.099 eV. (+1/0) is shallow: no deeper state of its electron was found, and a hydrogen-like model with a calculated band mass of 0.22 free-electron masses binds it by roughly 0.025 eV. No negative state was found to be stable in the gap.", "Counting from the valence-band top, the study from r²SCAN's energies, in HSE06's gap of 2.8 eV, has (+4/+2) unsettled at 2.25 eV; (+2/+1) shallow, about 0.099 eV from the conduction-band bottom by a hydrogen-like model; (+1/0) shallow, about 0.025 eV from the conduction-band bottom by a hydrogen-like model.", "At a charge of +2, it has 3 O at 1.42 Å, and one Sn atom has moved 1.2 Å away from it. At a charge of +4, it has 3 O at 1.29 Å, and one Sn atom has moved 1.8 Å away from it.", "At a charge of 0 it can rearrange, but the best such structure that was found misses being stable by 0.02 eV where it comes nearest: it has 1 O at 1.23 Å, and one O atom has moved 0.9 Å away from it.", "The defect's own relaxation in DD-RSH-CAM gained 0.16 eV at +4, 0.08 eV at +2, 0.06 eV at +1 and 0.05 eV at 0.", "No run was made at a negative charge, since the search stops where PBEsol shows no level of the defect's own for more electrons, so such a state isn't ruled out.", "These further numbers aren't settled. Another state at a charge of +1 isn't counted, since some of the charge is in a band. If it is counted, then by DD-RSH-CAM's own states, at +4, +2, +1 and 0, (+2/+1) lies 0.04 eV inside the conduction band. The energy of an electron in a wide orbital depends on the cell. At its one k-point, the perfect crystal's lowest empty level lies 1.06 eV above the conduction-band bottom, and the electron gains up to 0.45 eV by exchange with itself.", "This defect has settled charges or levels only in r²SCAN, so no other functional confirms them.", "Across a series of dopants between the atoms in this crystal, r²SCAN and HSE06 agree on the trend of the levels that both give as values. Among 9 dopants, 13 pairs of those levels have the same charges and lie at least 5% of the gap apart in some functional, and both put 13 of these pairs in the same order. That leaves out any level that one of them doesn't settle, on which they may agree less. On whether a dopant can turn positive, negative, both or neither anywhere in the gap, they agree for 8 of the 8 whose stable charges both give. DD-RSH-CAM has too few of those levels to be compared."]}, "run_times": {"this_property": ["Our DFT code, r²SCAN DFPT permittivity and Born charges with their ground state (6 atoms, 192 k-points, further k-points of its own for the field's response): 23 s on 4 vCPUs (Intel Xeon 6975P-C).", "Our DFT code, RPA@r²SCAN dielectric matrix at one q-point with its ground state (6 atoms, 8 k-points, 651 empty bands, 150 eV screening cutoff): 4 s on 4 vCPUs (AMD EPYC).", "Our DFT code, DD-RSH-CAM single point (6 atoms, 175 k-points): 8 s on 16 vCPUs (AMD EPYC).", "Our DFT code, r²SCAN single point (6 atoms, 175 k-points): 2 s on 4 vCPUs (AMD EPYC).", "Our DFT code, HSE06 single point (6 atoms, 175 k-points): 9 s on 16 vCPUs (AMD EPYC).", "Our DFT code, r²SCAN single point with band energies (6 atoms, 250 k-points, bands at 4 k-points): 5 s on 4 vCPUs (AMD EPYC).", "Our DFT code, r²SCAN DFPT Γ-point phonons, permittivity and Born charges with their ground state (6 atoms, 192 k-points, further k-points of its own for the field's response): 4 s on one H100 GPU.", "pydefect, finite-size charge corrections, 28 runs: 2 to 4 s each on 4 vCPUs (AMD EPYC), summing to 68 s.", "Its runs, timed or not, include those on the perfect crystal, and the semilocal search for the defect's structures."]}}